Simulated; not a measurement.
{"formula": "AgCd2GaTe4", "space_group": "I-42m", "property": "relaxed structure and formation energy", "method": {"name": "r²SCAN+rVV10", "program": "dft", "known_error": "On compounds with a large volume per atom in our tests, it missed measured formation enthalpies by 0.06 eV per atom and volumes by 1.7% on average. Its competing phases and elements may have used any of our builds. Put on one zero, their energies agreed within 0.13 meV per atom in nine of ten, but about one magnetic run in fifty ended in another state."}, "notes": ["A learned potential took the relaxation's first steps, and DFT finished it. No distortion of lower symmetry was looked for, except any that an order of spins or orbitals brings, so the crystal may be unstable against one.", "The values with spin–orbit coupling rest on a further run, with no atom moved. All the others leave it out.", "The hull is built from a list of measured and predicted phases of these elements, in the same method. Most of those were relaxed by a learned potential and then loosely by DFT, which in a few left the potential's cell as it was.", "In our tests the cohesive energies of 22 transition metals missed by 0.4 eV per atom on average, and a compound carries its elements' errors in proportion.", "The formation energy is relative to fcc Ag, hcp Cd, α-Ga and trigonal Te.", "Our list of phases has no other structure of this formula, so none was compared.", "r²SCAN+rVV10 puts Cu's and Ag's filled d levels too high, so such a compound's gap is typically 0.6 to 1.1 eV too narrow, and can close.", "With spin–orbit coupling a gap in r²SCAN+rVV10 is usually too narrow, so it needn't be nearer the real one than the gap without."], "structure": {"cell": {"a": 6.424, "c": 12.54}, "sites": [["Ag", "2a", 0, 0, 0], ["Cd", "4d", 0, 0.5, 0.25], ["Ga", "2b", 0, 0, 0.5], ["Te", "8i", 0.2396, 0.2396, 0.3823]], "relaxed_in": "r²SCAN+rVV10", "before_relaxation": {"source": "a guess, made by putting other elements into another crystal's structure, and relaxing or resizing it with learned potentials", "space_group": "I-42m", "cell": {"a": 6.446, "c": 12.681}, "sites": [["Ag", "2a", 0, 0, 0], ["Cd", "4d", 0, 0.5, 0.25], ["Ga", "2b", 0, 0, 0.5], ["Te", "8i", 0.2399, 0.2399, 0.382]]}}, "values": {"formation_energy_eV_per_atom": -0.403, "energy_above_hull_meV_per_atom": 6, "cohesive_energy_eV_per_atom": 2.76, "band_gap_eV": 0.96, "gap_is_direct": true, "least_direct_gap_eV": 0.96, "density_g_per_cm3": 5.86, "volume_Å3_per_atom": 32.34, "magnetic_order": "none", "formation_energy_with_spin_orbit_eV_per_atom": -0.395, "band_gap_with_spin_orbit_eV": 0.76, "least_direct_gap_with_spin_orbit_eV": 0.76, "dimensions_of_bonding": 3, "is_polar": false, "nearest_neighbours_Å": {"Ga–Te": 2.63, "Ag–Te": 2.79, "Cd–Te": 2.81}, "neighbours": {"Ag": "4 Te at 2.79 Å [AgTe₄ tetrahedron, angles 106 to 116°]", "Cd": "4 Te at 2.81 Å [CdTe₄ tetrahedron]", "Ga": "4 Te at 2.63 Å [GaTe₄ tetrahedron]", "Te": "1 Ga at 2.63 Å, 1 Ag at 2.79 Å and 2 Cd at 2.81 Å"}, "lowest_mixture_of_other_formulas": [{"formula": "CdTe", "space_group": "F-43m", "share_of_atoms": 0.5, "formation_energy_eV_per_atom": -0.517, "structure_is_from": "the Materials Project"}, {"formula": "AgGaTe2", "space_group": "I-42d", "share_of_atoms": 0.5, "formation_energy_eV_per_atom": -0.301, "structure_is_from": "the Materials Project"}], "energy_above_that_mixture_meV_per_atom": 6}, "notes_on_the_results": {"notes": ["Through its 4 Te, Ag shares corners with 8 Cd and 4 Ga. Through its 4 Te, Cd shares corners with 4 Ag, 4 Cd (Cd–Te–Cd 108°) and 4 Ga. Through its 4 Te, Ga shares corners with 4 Ag and 8 Cd.", "The relaxed crystal is itself among the listed phases, one built by analogy with a form of AgCd₂InTe₄.", "No moments survive from a start with parallel spins.", "The band gap is direct, at Γ."]}, "run_times": {"relaxation_and_ground_state": ["The learned potential PET-MAD, first guess at the structure, which DFT may not use (8 atoms): 10 s on 4 vCPUs (Intel Xeon).", "r²SCAN+rVV10 single point, 4 runs (8 atoms): from 7 s (75 k-points) to 16 s (6×6×6 k-mesh) on 4 vCPUs (AMD EPYC), summing to 46 s.", "r²SCAN+rVV10 relaxation (8 atoms, 75 k-points, 5 steps): 20 s on 4 vCPUs (AMD EPYC).", "r²SCAN+rVV10 single point with band energies (8 atoms, 5×5×5 k-mesh, bands at 61 k-points): 12 s on 16 vCPUs (AMD EPYC).", "r²SCAN+rVV10 single point with band energies (8 atoms, 5×5×5 k-mesh, bands at 3 k-points): 8 s on 4 vCPUs (AMD EPYC).", "r²SCAN+rVV10+SOC single point with band energies, 2 runs (8 atoms, 75 k-points): 12 s (bands at 9 k-points) and 16 s (with a search for the band edges over many further k-points) on 16 vCPUs (AMD EPYC).", "Together these used 16 vCPU-minutes."]}}